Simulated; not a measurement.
{"formula": "V3CrMn2", "space_group": "P4/mmm", "property": "orbital make-up of the electronic states", "method": {"name": "r²SCAN, with Löwdin's projections of the states", "program": "our DFT code", "known_error": "In our tests on 61 crystals, our DFT code and VASP agreed within 0.05 eV on a centre and 1 point on a share nine times in ten, but another choice of orbitals often changes a share by 10 to 60% of itself, and typically moves a centre by 0.1 eV, or by 0.3 for an early metal's d and 0.7 for a metal's p."}, "notes": ["Our DFT code projects the states on free atoms' orbitals, made orthogonal by Löwdin's method, and our own script averages over energy, so counts and shares are approximate.", "A shell's centre is the mean energy of the middle 80% of its filled states, over all its element's atoms, and its marks are the means around their 10% and 90% points. Its count includes its share of the bonds, so a formally empty shell has one too.", "Energies are from the Fermi level, and states are counted down to −12 eV, or −17 for V 3d and Cr 3d. A shell may have gaps between its marks, so its centre is a mean and needn't be a level. Weight in a distant band can pull a mark far out, and the centre too.", "Densities of states are of both spins, and are converged to about 5%, except beside narrow peaks and in dips. Those at the Fermi level are averaged over about 0.1 eV, so beside a steep edge they take in its tail.", "The rest of the states lies in shells that aren't named, such as most elements' outer s, or in no orbital, as between the atoms. Most metals' empty p shells aren't projected on, so their neighbours' counts and shares take in part of that weight.", "The remaining notes are on the crystal's structure and ground state.", "r²SCAN puts the magnetic metals Cr, Fe and Co too low in energy beside many of their compounds, so one that has been made can seem unstable, most of all where that element is among its competing phases.", "r²SCAN can give a metal moments that are too large, or that the real one lacks, and can choose the wrong order.", "r²SCAN's large moments on V made several metals' volumes over 5% too large in our tests."], "values": {"filled_shells": {"V 3d": {"electrons_per_atom": 3.9, "centre_eV": -1.83, "lower_mark_eV": -3.5, "upper_mark_eV": -0.5}, "Cr 3d": {"electrons_per_atom": 5.2, "centre_eV": -1.64, "lower_mark_eV": -3.2, "upper_mark_eV": -0.6}, "Mn 3d": {"electrons_per_atom": 5.9, "centre_eV": -2.32, "lower_mark_eV": -3.6, "upper_mark_eV": -0.9}}, "states_at_the_fermi_level_per_eV_per_atom": 0.4, "mean_states_per_eV_per_atom_in_ranges_from_the_fermi_level": {"−1.5 to 0 eV": 1.28, "−0.3 to 0 eV": 0.55, "0 to 0.3 eV": 0.41, "0 to 1.5 eV": 0.66}, "shares_at_the_fermi_level_percent": {"V 3d": 47, "Mn 3d": 21, "Cr 3d": 9, "the rest": 23}, "states_at_the_fermi_level_per_eV_per_atom_of_its_element": {"V 3d": 0.37, "Cr 3d": 0.21, "Mn 3d": 0.25}}, "structure": {"cell": {"a": 2.952, "c": 8.826}, "sites": [["V", "1a", 0, 0, 0], ["V", "2g", 0, 0, 0.3344], ["Cr", "1d", 0.5, 0.5, 0.5], ["Mn", "2h", 0.5, 0.5, 0.1663]], "relaxed_in": "r²SCAN", "starting_structure": "a calculated one from the Alexandria database"}, "ground_state": {"method": "r²SCAN", "program": "our DFT code", "energy_above_hull_meV_per_atom": 3, "magnetic_order": "ferrimagnetic"}, "notes_on_the_results": {"notes": ["Within 1.5 eV of the Fermi level the density of states, per eV and atom and averaged over about 0.1 eV, is highest (1.77) at −0.75 eV. Within 1.5 eV of the Fermi level it is lowest (0.39) at +0.05 eV."]}, "run_times": {"this_property": ["Our DFT code, r²SCAN single point with density of states (6 atoms, 576 k-points, 3,872-point k-mesh for the density of states, spin-polarised): 23 s on 16 vCPUs (AMD EPYC)."]}}